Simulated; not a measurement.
{"formula": "KSbF6", "space_group": "P4_2/mcm", "property": "effective masses", "method": {"name": "r²SCAN without spin–orbit coupling or phonons, as the bare bands' conductivity masses, averaged over each edge's carriers at 300 K", "program": "The DFT code and BoltzTraP2 26.3.1", "known_error": "We have no test on bands as narrow as its holes', whose masses depend strongly on the functional, and whose real carriers often hop as small polarons, while in our tests the electrons' masses of 12 semiconductors were 8% off HSE06's."}, "notes": ["A carrier's mass is the harmonic mean over directions.", "The distance to the next band is the least at one k-point, among the states within 0.1 eV of the edge.", "The remaining notes are on the crystal's structure and ground state.", "The gap of a halide in r²SCAN is typically 25 to 35% too narrow, by our tests."], "values": {"electron_mass_mₑ": 0.93, "electron_masses_by_direction_mₑ": {"in the ab plane": 0.91, "along c": 0.97}, "electron_density_of_states_mass_mₑ": 0.91, "effective_density_of_conduction_states_at_300_K_per_cm3": 2.2e+19, "conduction_bottom_at": "Γ", "distance_to_the_next_conduction_band_eV": 0.54, "hole_mass_mₑ": 13, "hole_masses_by_direction_mₑ": {"in the ab plane": 19, "along c": 8.1}, "hole_density_of_states_mass_mₑ": 12, "effective_density_of_valence_states_at_300_K_per_cm3": 1e+21, "valence_top_at": "Γ", "distance_to_the_next_valence_band_eV": 0.0}, "structure": {"cell": {"a": 5.231, "c": 9.71}, "sites": [["K", "2b", 0, 0, 0.25], ["Sb", "2c", 0.5, 0.5, 0], ["F", "4i", 0.243, 0.243, 0], ["F", "8o", 0.3181, 0.3181, 0.3632]], "relaxed_in": "r²SCAN", "starting_structure": "a calculated one from the Materials Project"}, "ground_state": {"method": "r²SCAN", "program": "dft", "energy_above_hull_meV_per_atom": 0, "magnetic_order": "none"}, "run_times": {"this_property": ["r²SCAN single point with band energies (16 atoms, 36 k-points, bands at 30 k-points): 17 s on 4 vCPUs (AMD EPYC).", "r²SCAN single point with band energies, 4 runs (16 atoms, 36 k-points): from 9 s (bands at 138 k-points) to 13 s (bands at 320 k-points) on 16 vCPUs (AMD EPYC), summing to 42 s.", "BoltzTraP2, band interpolation and Boltzmann transport (16 atoms, 10 bands, 219 irreducible k-points): 6 s on 4 vCPUs (AMD EPYC).", "Together these used 13 vCPU-minutes."]}}